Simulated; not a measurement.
{"formula": "CsH2PO4", "space_group": "P2_1/m", "property": "the elastic constants, and the bulk, shear and Young's moduli", "method": {"name": "small strains, starting from the crystal as relaxed in BEEF-vdW", "program": "VASP 6.6.1", "run_in": "BEEF-vdW", "as_run": ["VASP strained the relaxed crystal, in BEEF-vdW."], "by_quantity": ["bulk modulus: BEEF-vdW, Hill's mean"], "in_general": "The cell is strained slightly along each independent direction, its atoms are relaxed, and the elastic constants are read from the stresses, in the ground state's own method and magnetic order. The moduli are Hill's means for a dense polycrystal at 0 K. They say how a perfect crystal gives at first, and nothing of when it yields or breaks. Our DFT code, VASP or ABINIT gives the forces and stresses, and our own scripts fit the constants to them. Outside our DFT code they also relax the atoms, and they correct VASP's stress for its cutoff.", "caveats": ["In the real crystal, the H of each of the shortest hydrogen bonds lies in one of two places at random. Here it lies midway between them."]}, "notes": ["VASP strained the relaxed crystal, in BEEF-vdW."], "caution": "Some of these results are doubtful; see the notes after them.", "structure": {"cell": {"a": 5.039, "b": 6.52, "c": 7.97, "beta": 107.18}, "sites": [["Cs", "2e", 0.4648, 0.25, 0.7331], ["H", "2a", 0, 0, 0], ["H", "2e", 0.6824, 0.25, 0.3463], ["P", "2e", 0.0272, 0.25, 0.2287], ["O", "2e", 0.3372, 0.25, 0.3134], ["O", "2e", 0.8879, 0.25, 0.3859], ["O", "4f", 0.0851, 0.5539, 0.8806]], "relaxed_in": "BEEF-vdW", "starting_structure": "a calculated one from the Materials Project"}, "values": {"bulk_modulus_in_GPa": 20, "shear_modulus_in_GPa": 9, "Young's_modulus_in_GPa": 23}, "notes_on_the_results": {"notes": ["Elastic constants in GPa (atoms relaxed under strains of about 1%, x along a and y in the plane of a and b): C₁₁ = 59.9, C₁₂ = 8.7, C₁₃ = 9.1, C₂₂ = 29.9, C₂₃ = 14.3, C₃₃ = 31.7, C₄₄ = 10.0, C₅₅ = 5.1, C₆₆ = 6.2, C₁₅ = 2.5, C₂₅ = 0.0, C₃₅ = 3.3, C₄₆ = −2.7.", "A polycrystal, by Hill's mean: bulk modulus 19.8 GPa, shear modulus 8.7 GPa, Young's modulus 22.8 GPa, Poisson's ratio 0.31. The crystal is so anisotropic that the mean is only a rough guide, since Reuss's and Voigt's bounds put the shear modulus between 7.2 and 10.2 GPa."]}, "run_times": {"this_calculation": ["The learned potential PET-OMat, finite-difference Hessian to precondition DFT's relaxation, 9 runs (16 atoms): 10 to 17 s each on 4 vCPUs, summing to 1.8 min.", "VASP, BEEF-vdW relaxation in a fixed cell for the elastic constants, 9 runs (16 atoms, 72 k-points): from 1.9 min (2 steps) to 8.0 min (5 steps) on 32 vCPUs, summing to 42 min.", "Together these used 22 vCPU-hours."]}}